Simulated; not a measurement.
{"formula": "BiOF", "space_group": "P2_1/c", "property": "refractive index and optical absorption", "method": {"name": "r²SCAN with spin–orbit coupling, by independent particles, with the shift that would give HSE06's gap without the coupling, and without excitons, local fields or phonons", "program": "dft", "known_error": "In our tests it missed 15 measured gaps of compounds of Tl, Pb or Bi by 0.4 eV on average, mostly too low, and eight refractive indices were 4% too high."}, "notes": ["Each transition is smeared by 0.1 eV, which limits how well an onset is placed.", "The remaining notes are on the crystal's structure and ground state.", "With spin–orbit coupling a gap in r²SCAN is usually too narrow, so it needn't be nearer the real one than the gap without."], "caution": "The crystal's structure or ground state is in some doubt; see the notes after the results.", "values": {"refractive_index_at_long_wavelengths": 2.1, "electronic_permittivity": 4.4, "refractive_index_at_589_nm": 2.18, "refractive_index_at_589_nm_by_polarisation": {"at 41° from c": 2.14, "at 35° from a": 2.17, "along b": 2.23}, "birefringence_at_long_wavelengths": 0.063, "birefringence_at_589_nm": 0.089, "abbe_number": 18, "onset_of_direct_absorption_at_1_per_μm_eV": 3.93, "onset_above_band_gap_eV": 0.03, "onset_of_direct_absorption_at_10_per_μm_eV": 4.16, "direct_absorption_at_589_nm_per_μm": 0, "efficiency_of_an_ideal_solar_cell_0.5_μm_thick_by_direct_absorption_percent": 0.1}, "measured": ["Measured on BiOF (zavaritskite, P4/nmm): refractive index 2.213 (at 589 nm).", "Measured on BiOF (zavaritskite, P4/nmm): refractive index 2.213 (at 589 nm, in the basal plane)."], "structure": {"cell": {"a": 5.757, "b": 5.926, "c": 5.933, "beta": 95.8}, "sites": [["Bi", "4e", 0.2403, 0.0436, 0.1965], ["O", "4e", 0.0744, 0.1712, 0.8751], ["F", "4e", 0.4415, 0.7332, 0.4759]], "relaxed_in": "r²SCAN", "starting_structure": "a calculated one from the Alexandria database"}, "ground_state": {"method": "r²SCAN", "program": "dft", "energy_above_hull_meV_per_atom": 30, "magnetic_order": "none"}, "notes_on_the_results": {"notes": ["Every transition is moved up by 0.65 eV, which without the coupling would make the least direct gap 4.45 eV, as in HSE06. The coupling narrows r²SCAN's least direct gap by 0.51 eV, to 3.29 eV, which the shift makes 3.93 eV. It narrows r²SCAN's band gap by 0.51 eV, and the same change turns the 4.41 eV in HSE06 into 3.90 eV.", "Some polarisation reaches 1 per μm at 3.93 eV, and at 4.05 eV all of them do, a spread of 0.12 eV. The first polarisation lies along b and the last at 21° from c, 90° apart.", "Up to 11 eV, the mean ε₂, smoothed by 0.1 eV, has peaks of 5.2 at 4.6 eV, 4.8 at 5.8 eV, 6.1 at 6.8 eV and 4.4 at 9.2 eV.", "Without the coupling, by the same functional and shift, absorption would reach 1 per μm at 4.55 eV, which is 0.14 eV above its band gap of 4.41 eV; the spread between polarisations would be 0.24 eV; the index at 589 nm would be 2.10; the Abbe number would be 23.7; a film's efficiency would be 0.0%.", "The remaining notes are on the crystal's structure and ground state.", "The crystal lies 30 meV per atom above another structure of this formula, one built by analogy with a form of ScOF, in space group Pbcm.", "Another structure of this formula, a measured one (COD 1008842) in space group P4/nmm, lies 28 meV per atom below the crystal.", "Without spin–orbit coupling, a wide gap in r²SCAN of an oxide of Bi is typically within about 10% of the measured edge of absorption."]}, "run_times": {"this_property": ["r²SCAN single point (12 atoms, 48 k-points): 8 s on 4 vCPUs (Intel Xeon).", "HSE06 single point with band energies (12 atoms, 36 k-points, bands at 7 k-points): 13 s on 16 vCPUs (AMD EPYC).", "r²SCAN+SOC single point with band energies (12 atoms, 48 k-points, with a search for the band edges over many further k-points): 16 s on 16 vCPUs (AMD EPYC).", "r²SCAN+SOC single point with independent-particle optics (12 atoms, 90 k-points, 2,430-point k-mesh for the optics, 196 bands): 9.1 min on 16 vCPUs (AMD EPYC).", "r²SCAN single point with independent-particle optics (12 atoms, 90 k-points, 2,430-point k-mesh for the optics, 98 bands): 73 s on 16 vCPUs (Intel Xeon).", "r²SCAN single point with independent-particle optics (12 atoms, 90 k-points, 98 bands, k·p interpolation between the k-points): 75 s on 4 vCPUs (Intel Xeon).", "Together these used 3.0 vCPU-hours."]}}